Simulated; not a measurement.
{"formula": "Y4PdGa12", "space_group": "Im-3m", "property": "optical response and colour of a metal", "method": {"name": "r²SCAN", "program": "dft", "known_error": "In our tests on 21 metals, its reflectance near 633 nm missed the measured one by 4 percentage points in the median, but by 19 to 28 in copper, TiN and AuAl₂, and in an earlier test by 38 in VN."}, "notes": ["The spectrum is that of independent particles, without local fields or spin–orbit coupling. The free electrons' damping isn't calculated, but taken as 0.1 eV. The transitions between bands are smeared by 0.1 eV, and their lifetimes, which would smooth peaks and dips, are left out.", "A reflectance is a flat surface's at normal incidence, and the colour is that of its mirror reflection in daylight. They and ε are means over polarisations. The film is free-standing and has that mean ε, and the sunlight is AM1.5G. The sphere is far smaller than the wavelength, and a value for a range is a mean over photon energy.", "The lowest plasmon is taken as the first energy at which ε₁ rises through zero with an ε₂ under 2, or under 5 if that zero is sharp. The strongest peak of energy loss can lie far higher. Over 8 eV ε₁ often grazes zero, so the plasmon can be many eV wide, and another zero could have counted. Its energy hasn't been tested against measurement."], "structure": {"cell": {"a": 8.581}, "sites": [["Y", "8c", 0.25, 0.25, 0.25], ["Pd", "2a", 0, 0, 0], ["Ga", "12d", 0.25, 0, 0.5], ["Ga", "12e", 0.2977, 0, 0]], "relaxed_in": "r²SCAN", "starting_structure": "a calculated one from the Materials Project"}, "values": {"unscreened_plasma_energy_of_free_electrons_eV": 3.68, "lowest_plasmon_eV": 14.43, "interband_onset_eV": null, "reflectance_percent": {"450 nm": 65, "550 nm": 62, "633 nm": 63, "650 nm": 63}, "permittivity_at_633_nm": {"ε1": -5.3, "ε2": 29}, "interband_ε2": {"0.5 eV": 107, "0.75 eV": 73, "1 eV": 55, "1.25 eV": 48, "1.5 eV": 36, "2 eV": 28, "3 eV": 16, "5 eV": 7.5}, "plasmonic_quality_−ε1/ε2_at_633_nm": 0.19, "colour_CIELAB": {"L*": 83, "a*": 0, "b*": -2, "C*": 2}, "sunlight_absorbed_by_an_opaque_piece_percent": 33, "daylight_through_a_10_nm_film_percent": 15, "absorption_of_a_small_sphere_in_water_um2_per_um3": {"400 to 700 nm": 11, "700 to 1350 nm": 3.6}, "mean_interband_ε2_from_800_to_2500_nm": 59}, "ground_state": {"method": "r²SCAN", "program": "dft", "energy_above_hull_meV_per_atom": 0, "magnetic_order": "none"}, "notes_on_the_results": {"notes": ["With the transitions between bands, the lowest plasmon lies at 14.43 eV, where the mean ε₁ rises through zero and ε₂, with the free electrons' part, is 0.23.", "The mean ε₂ of the transitions between bands is already over 1 at 0.3 eV, the lowest energy that is looked at, so no onset is given. A clear window, in which it stays under 1 just above the plasmon, is looked for only where the plasmon lies under 5 eV.", "The absorption of a small sphere of it in water has no strong, clear peak between 0.5 and 5 eV, but rises to 70 μm² per μm³ by 5 eV. The sphere's plasmon needs ε₁ near −3.5 and a small ε₂."]}, "run_times": {"this_property": ["r²SCAN single point with independent-particle optics (17 atoms, 6×6×6 k-mesh, 117 empty bands): 26 min on 4 vCPUs (AMD EPYC)."]}}